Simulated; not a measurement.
{"formula": "Yb4O4Se3", "space_group": "C2/m", "property": "magnetic ground state among collinear orders", "method": {"name": "r²SCAN", "program": "dft", "known_error": "On compounds of Ce, Yb and the actinides in our tests, it told rightly whether a magnet has a net moment or is an antiferromagnet in 29 of 41, and gave moments to 30 of 43 that have no magnetic order. Its competing phases and elements may have used any of our builds. Put on one zero, their energies agreed within 0.13 meV per atom in nine of ten, but about one magnetic run in fifty ended in another state."}, "notes": ["The moments are spins alone, and a site's is that within a sphere whose radius is about 0.4 of its atom's shortest bond.", "A label such as Yb2 counts that element's sites, in the structure's order.", "The values with spin–orbit coupling rest on a further run, with no atom moved and the spins started along c. All the others leave it out.", "r²SCAN binds trivalent Yb too weakly, by about 0.6 eV for each Yb atom beyond its usual error, and divalent YbCl₂ by 0.4, in our tests against measurement. It also puts Yb's filled 4f levels too high, which narrows the gap of a compound of divalent Yb or closes it.", "r²SCAN can give a metal moments that are too large, or that the real one lacks, and can choose the wrong order."], "caution": "Some of these results are doubtful; see the notes after them.", "structure": {"cell": {"a": 12.769, "b": 3.795, "c": 8.087, "beta": 96.47}, "sites": [["Yb", "4i", 0.326, 0, 0.883], ["Yb", "4i", 0.3354, 0, 0.3965], ["O", "4i", 0.2526, 0, 0.6232], ["O", "4i", 0.265, 0, 0.1302], ["Se", "2a", 0, 0, 0], ["Se", "4i", 0.0104, 0, 0.3338]], "relaxed_in": "r²SCAN", "starting_structure": "a guess, made by putting other elements into another crystal's structure, and relaxing or resizing it with learned potentials"}, "values": {"magnetic_order": "ferromagnetic", "kind_of_order_is_decided_in_this_method": false, "net_moment_μB_per_formula_unit": 3.43, "magnetisation_T": 0.21, "site_moments_μB": {"Yb2": 0.8, "Yb1": 0.78, "O1": 0.04, "O2": 0.03}, "spin_polarisation_at_fermi_level_percent": -91, "with_spin_orbit": {"sizes_of_spin_moments_μB": {"Yb": 0.7}, "net_spin_moment_μB_per_formula_unit": 2.95}, "without_it_on_the_same_k_points": {"sizes_of_spin_moments_μB": {"Yb": 0.79}, "net_spin_moment_μB_per_formula_unit": 3.33}, "list_of_orders": [{"order": "spins opposed in half of the Yb–Yb pairs at 3.45 Å, none at 4.03 Å, all at 4.08 Å, half at 4.72 Å, half at 6.07 Å and half at 6.62 Å", "energy_meV_per_magnetic_atom": -1.9}, {"order": "parallel spins", "energy_meV_per_magnetic_atom": 0}, {"order": "spins opposed in none of the Yb–Yb pairs at 3.45 Å, none at 4.03 Å, none at 4.08 Å, all at 4.72 Å, all at 6.07 Å and all at 6.62 Å", "energy_meV_per_magnetic_atom": 1.1}, {"order": "spins opposed in half of the Yb–Yb pairs at 3.45 Å, all at 4.03 Å, none at 4.08 Å, all at 4.72 Å, all at 6.07 Å and none at 6.62 Å", "energy_meV_per_magnetic_atom": 1.6}]}, "ground_state": {"method": "r²SCAN", "program": "dft", "energy_above_hull_meV_per_atom": 0}, "notes_on_the_results": {"notes": ["By their coarse meshes of k-points, the list's energies can be several meV off.", "The polarisation is averaged over about 0.1 eV, and is negative since it favours the minority spin.", "The crystal's relaxation began in space group Amm2 with 11 atoms in the primitive cell, and didn't keep that symmetry.", "The magnetic order is undecided, since the lowest states are too close to rank with confidence. One of them has a net moment of 1.7 μB per formula unit, and the values are for another. The pairs that Se bridges at over 140° are Yb–Se–Yb at 5.99 Å (180°) and 6.36 Å (159°).", "This is the lowest state found from 16 collinear starts. The list's distances and energies, per Yb, are from rougher runs with fewer k-points, on the structure to which parallel spins first relaxed. With the two compared states relaxed and with the full k-points, the best other state (spins opposed in half of the pairs at 3.45 Å, all at 4.03 Å, none at 4.08 Å, all at 4.72 Å, all at 6.07 Å and none at 6.62 Å) lies 2.5 meV per Yb higher. The list leaves out further states, from +1.7 up.", "Parallel spins gain 10.4 meV per Yb by a distortion that changes the crystal's symmetry, to which an opposed order led, and the comparison allows for that. Much of that gain may come from another filling of the f orbitals, and not from the atoms' moves.", "With an open 4f shell on Yb, the crystal may really have a gap: in our tests r²SCAN left none in NaYbS₂, to which HSE06 gave 2.2 eV."]}}